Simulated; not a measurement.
{"formula": "Cu4S2Cl5", "space_group": "P-1", "property": "magnetic ground state among collinear orders", "method": {"name": "r²SCAN", "program": "dft", "known_error": "On oxides and halides that come out as metals without a U in our tests, it told rightly whether a magnet has a net moment or is an antiferromagnet in 25 of 44, and gave moments to 32 of 38 that have no magnetic order. Its competing phases and elements may have used any of our builds. Put on one zero, their energies agreed within 0.13 meV per atom in nine of ten, but about one magnetic run in fifty ended in another state."}, "notes": ["The moments are spins alone, and a site's is that within a sphere whose radius is about 0.4 of its atom's shortest bond.", "A label such as Cu1 counts that element's sites, in the structure's order.", "r²SCAN binds monovalent Cu in halides too weakly against divalent Cu and the metal, by 0.3 to 0.5 eV for each Cu atom in our tests against measurement. So it makes the real CuCl, CuBr and CuI unstable, and halides with less Cu too stable.", "Without a U, r²SCAN can turn an insulating oxide or halide with moments into a metal.", "r²SCAN can give a metal moments that are too large, or that the real one lacks, and can choose the wrong order."], "caution": "Some of these results are doubtful; see the notes after them.", "values": {"magnetic_order": "antiferromagnetic", "kind_of_order_is_decided_in_this_method": true, "net_moment_μB_per_formula_unit": 0.0, "site_moments_μB": {"Cu1": [0.04, -0.04], "Cu2": [0.46, -0.46], "S": [0.07, -0.07], "Cl2": [0.06, -0.06], "Cl3": [0.13, -0.13]}, "list_of_orders": [{"order": "the ground state's order (spins opposed in none of the Cu2–Cu2 pairs at 3.34 Å, none at 3.69 Å, all at 5.63 Å and none at 7.28 Å)", "energy_meV_per_magnetic_atom": -19.8}, {"order": "spins opposed in all of the Cu2–Cu2 pairs at 3.34 Å, none at 3.69 Å, all at 5.63 Å and all at 7.28 Å", "energy_meV_per_magnetic_atom": -8.5}, {"order": "spins opposed in all of the Cu2–Cu2 pairs at 3.34 Å, all at 3.69 Å, all at 5.63 Å and all at 7.28 Å", "energy_meV_per_magnetic_atom": -6.0}, {"order": "spins opposed in all of the Cu2–Cu2 pairs at 3.34 Å, all at 3.69 Å, all at 5.63 Å and none at 7.28 Å", "energy_meV_per_magnetic_atom": -6.0}, {"order": "parallel spins", "energy_meV_per_magnetic_atom": 0}]}, "structure": {"cell": {"a": 3.657, "b": 8.261, "c": 8.659, "alpha": 74.77, "beta": 82.91, "gamma": 86.32}, "sites": [["Cu", "2i", 0.0333, 0.2553, 0.0338], ["Cu", "2i", 0.3808, 0.45, 0.3397], ["S", "2i", 0.4638, 0.5907, 0.0615], ["Cl", "1a", 0, 0, 0], ["Cl", "2i", 0.0164, 0.2536, 0.3036], ["Cl", "2i", 0.2968, 0.3423, 0.6185]], "relaxed_in": "r²SCAN", "starting_structure": "a calculated one from the Alexandria database"}, "ground_state": {"method": "r²SCAN", "program": "dft", "energy_above_hull_meV_per_atom": 19}, "notes_on_the_results": {"notes": ["By their coarse meshes of k-points, the list's energies can be several meV off.", "Spins are parallel out to 3.89 Å, and opposed in all of the Cu2–Cu2 pairs at 5.69 Å and in none at 5.80 Å. The spins form (001) layers 2.7 to 5.6 Å apart, two up and two down.", "This is the lowest state found from 14 collinear starts. The list's distances and energies, per magnetic atom, are from rougher runs with fewer k-points, on the structure relaxed from parallel spins. With the two compared states relaxed and with the full k-points, this state lies 27 meV per magnetic atom below parallel spins. The list leaves out further states, from −0.3 up. The atoms that count as magnetic here are half of the Cu."]}}